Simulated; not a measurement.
{"formula": "AgGaGeSe4", "space_group": "I-4", "property": "phonon spectrum", "method": {"name": "harmonic phonons by finite displacements in r²SCAN+rVV10", "program": "The DFT code for the forces and phonopy 4.13 for the interpolation, with our own scripts for the force constants and sums", "known_error": "In our tests of r²SCAN on insulators without moments, the highest optical frequency at Γ, without any longitudinal shift, was typically 1.3% from the measured one (91 crystals) and the entropy at 298 K 1.2% (62), with nine in ten within about 6 and 4%, but one soft polar mode was 30% too low."}, "notes": ["The force constants are from frozen waves at 4 distinct wavevectors, on a superlattice that is at least 11 Å across.", "The LO–TO splitting is from Born charges and ε∞ found by perturbation theory with r²SCAN.", "The optical frequencies at Γ are without the shift of the longitudinal modes.", "The sums over the modes are given whether or not the crystal survives to each temperature, and leave out anharmonicity and thermal expansion.", "An instability between the calculated wavevectors could be missed, as could a weak one to a uniform strain.", "The Debye temperature is that of a Debye spectrum with the same mean frequency, and can lie far from the usual one, which rests on the sound waves.", "The dispersion's lines are in the reciprocal axes of the conventional cell, and run from Γ up to the wave that doubles the primitive cell. A point with * is interpolated, which is least sure for the lowest branches, and can make a real mode imaginary. At ζ = 0 the longitudinal modes have their shift for that direction.", "Wavevectors q are in the reciprocal axes of the conventional cell.", "The remaining notes are on the crystal's structure and ground state.", "r²SCAN+rVV10 puts Cu's and Ag's filled d levels too high, so such a compound's gap is typically 0.6 to 1.1 eV too narrow, and can close."], "caution": "The crystal's structure or ground state is in some doubt; see the notes after the results.", "structure": {"cell": {"a": 5.887, "c": 10.25}, "sites": [["Ag", "2a", 0, 0, 0], ["Ga", "2b", 0, 0, 0.5], ["Ge", "2c", 0, 0.5, 0.25], ["Se", "8g", 0.2343, 0.2349, 0.3615]], "relaxed_in": "r²SCAN+rVV10", "starting_structure": "a calculated one from the Alexandria database"}, "values": {"has_imaginary_modes": false, "highest_frequency_cm-1": 292, "optical_frequencies_at_gamma_cm-1": [48, 48, 67, 101, 101, 128, 131, 151, 151, 162, 177, 208, 240, 241, 241, 253, 279, 279], "highest_longitudinal_frequency_at_gamma_cm-1": 292, "frequencies_at_zone_boundary_cm-1": {"q = (1/2, 0, 1/2)": [33, 45, 47, 56, 64, 82, 87, 93, 122, 131, 137, 147, 163, 186, 203, 241, 245, 250, 255, 284, 290], "q = (0, 0, 1)": [37, 37, 55, 70, 70, 81, 81, 90, 106, 123, 149, 149, 154, 192, 200, 243, 243, 258, 260, 291, 291], "q = (1/2, 1/2, 0)": [39, 43, 44, 55, 62, 72, 84, 89, 131, 137, 143, 149, 156, 198, 198, 238, 250, 250, 254, 282, 288]}, "dispersion_cm-1": {"(ζ, 0, 0)": {"ζ = 0": [0, 0, 0, 48, 49, 67, 101, 102, 128, 131, 151, 153, 162, 177, 208, 240, 241, 253, 254, 279, 292], "ζ = 1/4*": [26, 27, 40, 47, 54, 67, 94, 99, 128, 129, 144, 152, 164, 180, 206, 239, 245, 251, 254, 280, 291], "ζ = 1/2*": [42, 46, 49, 53, 64, 73, 86, 95, 122, 131, 138, 147, 163, 187, 202, 242, 246, 251, 254, 283, 290], "ζ = 3/4*": [41, 44, 52, 65, 68, 75, 83, 93, 112, 130, 144, 145, 158, 193, 199, 244, 245, 255, 256, 288, 290], "ζ = 1": [37, 37, 55, 70, 70, 81, 81, 90, 106, 123, 149, 149, 154, 192, 200, 243, 243, 258, 260, 291, 291]}, "(ζ, ζ, 0)": {"ζ = 0": [0, 0, 0, 48, 49, 67, 101, 102, 128, 131, 151, 153, 162, 177, 208, 240, 241, 253, 254, 279, 292], "ζ = 1/8*": [18, 22, 29, 49, 50, 67, 98, 99, 129, 130, 148, 150, 164, 179, 207, 240, 242, 252, 254, 280, 291], "ζ = 1/4*": [31, 38, 48, 51, 58, 67, 90, 94, 128, 131, 143, 149, 166, 183, 205, 240, 244, 252, 254, 282, 288], "ζ = 3/8*": [38, 43, 48, 54, 63, 69, 86, 89, 130, 136, 140, 148, 162, 191, 202, 239, 248, 251, 254, 283, 288], "ζ = 1/2": [39, 43, 44, 55, 62, 72, 84, 89, 131, 137, 143, 149, 156, 198, 198, 238, 250, 250, 254, 282, 288]}, "(0, 0, ζ)": {"ζ = 0": [0, 0, 0, 48, 48, 67, 101, 101, 131, 131, 151, 151, 167, 177, 208, 241, 241, 249, 269, 279, 279], "ζ = 1/4*": [15, 15, 27, 49, 49, 66, 99, 99, 125, 135, 150, 150, 164, 180, 207, 241, 241, 250, 268, 280, 280], "ζ = 1/2*": [28, 28, 50, 53, 53, 67, 95, 95, 117, 134, 150, 150, 158, 185, 204, 242, 242, 253, 266, 285, 285], "ζ = 3/4*": [35, 35, 55, 63, 63, 80, 88, 88, 110, 128, 149, 149, 155, 189, 202, 243, 243, 256, 262, 289, 289], "ζ = 1": [37, 37, 55, 70, 70, 81, 81, 90, 106, 123, 149, 149, 154, 192, 200, 243, 243, 258, 260, 291, 291]}}, "density_of_states": {"bin_width_cm-1": 20, "percent_of_modes": [0, 6, 14, 8, 10, 1, 10, 10, 3, 5, 4, 1, 17, 0, 9]}, "mean_frequency_cm-1": 150, "mean_frequency_by_element_cm-1": {"Ag": 79, "Ga": 177, "Ge": 198, "Se": 150}, "debye_temperature_of_the_mean_frequency_K": 288, "widest_gap_cm-1": 30, "branch_groups": [{"branches": 13, "range_cm-1": [0, 167], "kinetic_energy_percent": {"Se": 57, "Ag": 23, "Ga": 11}}, {"branches": 2, "range_cm-1": [177, 208], "kinetic_energy_percent": {"Se": 95}}, {"branches": 4, "range_cm-1": [238, 269], "kinetic_energy_percent": {"Se": 49, "Ga": 37, "Ge": 14}}, {"branches": 2, "range_cm-1": [279, 292], "kinetic_energy_percent": {"Ge": 61, "Se": 35}}], "zero_point_energy_meV_per_atom": 28.0, "vibrational_free_energy_meV_per_atom": {"50 K": 27, "100 K": 21, "200 K": -3, "298 K": -38, "600 K": -188, "1000 K": -446}, "vibrational_entropy_J_per_K_mol_atoms": {"50 K": 6.5, "100 K": 15.7, "200 K": 29.4, "298 K": 38.6, "600 K": 55.5, "1000 K": 68.1}, "isochoric_heat_capacity_J_per_K_mol_atoms": {"50 K": 9.6, "100 K": 16.9, "200 K": 22.2, "298 K": 23.6, "600 K": 24.6, "1000 K": 24.8}, "isochoric_specific_heat_at_298_K_J_per_g_K": 0.292, "mean_on_site_force_constant_N_per_m": {"Ag": 54, "Ga": 157, "Ge": 206, "Se": 131}, "rms_displacement_along_one_axis_at_298_K_Å": {"Ag": 0.159, "Ga": 0.114, "Ge": 0.112, "Se": 0.12}, "rms_displacement_along_one_axis_at_0_K_Å": {"Ag": 0.052, "Ga": 0.045, "Ge": 0.043, "Se": 0.046}, "rms_displacement_by_axis_at_298_K_Å": {"Ag": {"c": 0.155, "perpendicular to c": 0.161}, "Ga": {"c": 0.116, "perpendicular to c": 0.112}, "Ge": {"c": 0.105, "perpendicular to c": 0.115}, "Se": {"c": 0.128, "perpendicular to c": 0.116}}}, "ground_state": {"method": "r²SCAN+rVV10", "program": "dft", "energy_above_hull_meV_per_atom": 8, "magnetic_order": "none"}, "notes_on_the_results": {"notes": ["The zone's boundary is listed only where a wave doubles the cell. The softest mode there has 49% of its kinetic energy on Se, 29% on Ag, 11% on Ge and 11% on Ga.", "The remaining notes are on the crystal's structure and ground state.", "The crystal lies 8 meV per atom above another structure of this formula, one from our own calculations in space group I-4 too but with its atoms arranged differently."]}, "run_times": {"this_property": ["r²SCAN+rVV10 single point, 13 runs (7 atoms, 128 k-points): 15 to 25 s each on 4 vCPUs (AMD EPYC), summing to 4.8 min.", "r²SCAN+rVV10 single point, 38 runs (14 atoms, 64 k-points): 11 to 18 s each on 16 vCPUs (AMD EPYC), summing to 9.3 min.", "r²SCAN DFPT permittivity and Born charges with their ground state (7 atoms, 5×5×5 k-mesh, further k-points of its own for the field's response): 17 s on 16 vCPUs (AMD EPYC).", "phonopy, phonon spectrum and thermal properties from given force constants (7 atoms): 2 s on 4 vCPUs (Intel Xeon).", "phonopy, phonon density of states from given force constants (7 atoms): 2 s on 4 vCPUs (Intel Xeon).", "phonopy, phonon dispersion from given force constants (7 atoms): 2 s on 4 vCPUs (Intel Xeon).", "Together these used 2.9 vCPU-hours."]}}